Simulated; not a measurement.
{"formula": "InNbO4", "space_group": "Cmmm", "property": "Bader charges", "method": {"name": "r²SCAN, with Bader's analysis of the density", "program": "our DFT code", "known_error": "In our tests on over 100 crystals, our DFT code's and VASP's mean charges of an element differed by 0.01 e in the median, and by about 0.3 e at most, in perchlorates, where our DFT code's match a calculation with all the electrons."}, "notes": ["A Bader charge is not an oxidation state: in a salt it's usually smaller, and in an alloy it also counts how the atoms share the space.", "Our own script averages the atoms' charges, and gives any maximum of the density on a bond between two like atoms of a non-metal or metalloid to those atoms.", "The remaining notes are on the crystal's structure and ground state.", "The gap in r²SCAN is typically 20 to 30% too narrow, by our tests."], "caution": "The crystal's structure or ground state is in some doubt; see the notes after the results.", "structure": {"cell": {"a": 6.753, "b": 6.974, "c": 3.148}, "sites": [["In", "2a", 0, 0, 0], ["Nb", "2c", 0.5, 0, 0.5], ["O", "4h", 0.2106, 0, 0.5], ["O", "4i", 0, 0.3182, 0]], "relaxed_in": "r²SCAN", "starting_structure": "a calculated one from the Alexandria database"}, "values": {"mean_charges_e": {"In": 2.04, "Nb": 2.9, "O": -1.24}, "mean_basin_volumes_Å3": {"In": 11.3, "Nb": 9.1, "O": 13.4}}, "ground_state": {"method": "r²SCAN", "program": "our DFT code", "energy_above_hull_meV_per_atom": 55, "magnetic_order": "none"}, "notes_on_the_results": {"notes": ["The remaining notes are on the crystal's structure and ground state.", "The crystal lies 55 meV per atom above another structure of this formula, a measured one (COD 1524100) in space group P2/c."]}, "run_times": {"this_property": ["Our DFT code, r²SCAN single point with Bader charges (6 atoms, 512 k-points): 8 s on 4 vCPUs (AMD EPYC)."]}}